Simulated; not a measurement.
{"material": "amorphous As₂₉In₁₇Se₅₄", "nominal_atomic_percent": {"As": 29.0, "In": 17.0, "Se": 54.0}, "how_its_cells_were_made": "A learned potential (a NEP) cooled 6 melts of about 100 atoms (starting temperature 1200 K) at 0.7 K/ps, under 0.3 GPa, and another, PET-MAD, annealed them. VASP, in r²SCAN+rVV10 without spin, then relaxed each glass's atoms and volume at 0 K. The melts were cooled under a load, which was chosen to bring six trial glasses near their measured densities. So fast a quench leaves more disorder than a real glass has, and the composition may really crystallise or unmix.", "cell": "Number 4 of 6. One cell's values scatter about the glass's.", "atoms_in_the_cell": {"As": 29, "In": 17, "Se": 54}, "structure": {"method": "A learned potential's quench, last relaxed in r²SCAN+rVV10 by our DFT code.", "cubic_cell_side_angstrom": 14.102, "positions_angstrom": {"As": [[4.83, 1.52, 9.45], [0.49, 5.42, 12.27], [5.56, 5.29, 0.46], [6.02, 9.23, 3.38], [1.54, 7.46, 7.33], [0.01, 10.12, 3.56], [3.44, 4.03, 0.78], [3.72, 11.84, 4.7], [9.35, 8.37, 7.5], [12.41, 13.86, 1.08], [6.68, 9.45, 13.83], [7.89, 8.14, 4.67], [4.43, 7.45, 14.1], [2.32, 6.24, 0.59], [10.69, 5.6, 9.08], [0.01, 5.85, 8.48], [10.68, 0.13, 7.8], [13.87, 7.69, 11.47], [8.55, 6.16, 3.25], [8.92, 4.52, 10.58], [0.61, 4.16, 6.67], [8.72, 5.89, 7.49], [8.95, 0.87, 0.25], [1.1, 13.47, 10.51], [12.4, 3.32, 6.88], [13.99, 12.62, 4.04], [1.98, 11.19, 7.93], [5.35, 5.85, 2.85], [12.51, 2.56, 13.98]], "In": [[3.84, 1.61, 5.9], [3.21, 8.8, 10.55], [8.02, 8.03, 10.95], [12.55, 4.29, 3.32], [6.7, 2.08, 3.07], [7.35, 1.3, 6.71], [4.8, 12.11, 1.05], [5.56, 1.54, 13.26], [11.11, 6.08, 14.03], [1.83, 0.91, 13.8], [11.67, 13.9, 11.53], [0.71, 0.52, 6.81], [9.98, 0.9, 4.27], [8.24, 0.72, 10.57], [11.71, 7.81, 3.1], [13.58, 10.81, 13.37], [5.19, 9.02, 7.28]], "Se": [[4.21, 0.5, 1.25], [0.22, 5.56, 4.8], [12.31, 9.43, 4.98], [12.67, 10.01, 1.62], [1.54, 8.9, 12.68], [2.94, 13.32, 11.97], [0.74, 9.2, 8.78], [13.99, 1.1, 11.7], [8.57, 10.05, 12.51], [3.63, 7.04, 8.44], [6.41, 2.7, 10.98], [9.14, 13.28, 6.15], [5.31, 3.05, 7.6], [8.45, 2.99, 4.82], [5.99, 10.87, 5.18], [6.12, 7.0, 5.82], [3.13, 6.89, 2.76], [10.53, 7.98, 9.64], [1.61, 1.76, 4.7], [12.4, 4.46, 12.2], [12.38, 1.98, 4.8], [13.46, 12.43, 6.37], [3.22, 10.77, 2.64], [3.24, 2.99, 12.7], [3.06, 13.91, 7.71], [7.19, 5.88, 9.38], [4.14, 10.83, 9.13], [6.36, 13.84, 8.88], [0.51, 12.87, 0.84], [10.82, 3.46, 1.38], [8.75, 5.87, 12.56], [7.56, 9.54, 8.58], [0.39, 2.8, 1.16], [9.45, 7.67, 1.57], [11.91, 8.36, 12.63], [4.95, 10.88, 12.91], [9.37, 2.14, 8.32], [5.1, 7.34, 11.73], [7.14, 10.82, 1.8], [10.56, 5.87, 4.61], [7.4, 13.61, 13.01], [11.12, 12.45, 13.71], [1.45, 4.88, 10.14], [5.73, 0.26, 4.78], [4.73, 3.72, 3.73], [13.2, 6.29, 1.61], [10.04, 12.81, 9.69], [8.34, 13.93, 2.45], [13.57, 11.66, 10.86], [11.7, 12.86, 3.21], [13.29, 1.84, 8.52], [2.51, 10.06, 5.87], [7.45, 2.84, 0.58], [10.18, 1.97, 11.89]]}}, "density": {"method": "The volume that VASP's r²SCAN+rVV10 gave after the learned potential's quench.", "known_error": "It was about 4% under the measured density in 32 chalcogenide glasses and films.", "g_per_cm3": 4.97}, "thermal_conductivity": {"method": "Calculated by the harmonic theory of Allen and Feldman, in r²SCAN+rVV10 without spin, by our plane-wave PAW DFT code. That relaxed the cell's atoms again at its volume, to 0.003 eV/Å, and found its force constants by perturbation theory, at 300 eV and Γ. They were interpolated to 4×4×4 wavevectors, with the long-ranged forces of the Born charges. A mode's diffusivity sums its couplings to the others by the heat flux, and we gave that sum's delta function a Gaussian's standard deviation of 0.41 meV, which is four spacings of the lower half of the modes. The modes have Bose–Einstein statistics, and the structure is frozen at every temperature. Anharmonicity, the long free paths of sound waves, any electrons' heat and a film's interfaces are left out.", "known_error": "It usually reads low, and it failed its check on changes. For about 35 chalcogenide glasses and films at room temperature, it gave a median of about 0.75 of the measured value, and 0.6 to 1.15 for eight in ten. Most bulk selenides read about 0.7, as did Ge₂Sb₂Te₅, the best-measured film, while one laboratory's films and two Te-rich glasses mostly read high. It followed the changes among bulk Ge–Ga–Se glasses, but among like tellurides it did worse than assuming none. Other temperatures are unchecked, and many such glasses soften or crystallise below 600 K.", "at_300_k_w_per_m_k": 0.189, "along_x_y_and_z_at_300_k_w_per_m_k": [0.178, 0.162, 0.227], "by_temperature_w_per_m_k": {"100 K": 0.166, "150 K": 0.179, "200 K": 0.185, "250 K": 0.187, "300 K": 0.189, "400 K": 0.19, "500 K": 0.191, "600 K": 0.192}}, "dielectric_response": {"method": "Perturbation theory in r²SCAN+rVV10 by our DFT code, on one shifted k-point, with the ions' part from the harmonic modes at Γ. One soft mode can dominate that part in a cell.", "known_error": "These weren't checked against measurements, and defect levels in a quenched cell's gap can inflate them. In 99 chalcogenide cells the electronic constant was a median 6% above that of a method in VASP, and the static one 9%.", "electronic_dielectric_constant": 8.99, "static_dielectric_constant": 17.7, "mean_born_charges_e": {"As": 1.35, "In": 3.25, "Se": -1.75}}, "run_times": ["r²SCAN+rVV10 relaxation, perturbation theory with a field and Allen–Feldman sums in our DFT code (100 atoms): 985 s on 16 vCPUs (AMD EPYC)."]}